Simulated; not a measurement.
{"formula": "MgFeF4", "space_group": "C2/c", "property": "altermagnetism and spin splitting", "method": {"name": "r²SCAN+U (U = 2.5 eV on Fe)", "program": "dft", "known_error": "Its classing of a given order agreed with a second analysis for all 137 antiferromagnets in our tests, so it is as sure as the calculated order and structure."}, "notes": ["These values belong to the calculated collinear order, which may well not be the real one, and another order would have others.", "The remaining notes are on the crystal's structure and ground state.", "In our tests on five chlorides and bromides, the gap in r²SCAN with a U was up to 1.5 eV too narrow. We have tested no fluoride, whose gap may be several eV too narrow.", "r²SCAN+U can choose the wrong magnetic order, or give one to a crystal that really has none."], "caution": "The crystal's structure or ground state is in some doubt; see the notes after the results.", "values": {"is_altermagnet": false, "largest_spin_moment_within_a_sphere_μB": 3.48}, "structure": {"cell": {"a": 6.861, "b": 10.843, "c": 4.915, "beta": 132.74}, "sites": [["Mg", "4e", 0, 0.0867, 0.25], ["Fe", "4e", 0, 0.654, 0.25], ["F", "8f", 0.1842, 0.2032, 0.1834], ["F", "8f", 0.2337, 0.0432, 0.7853]], "relaxed_in": "r²SCAN+U (U = 2.5 eV on Fe)", "starting_structure": "a calculated one from the Alexandria database"}, "ground_state": {"method": "r²SCAN+U", "program": "dft", "energy_above_hull_meV_per_atom": 53, "magnetic_order": "antiferromagnetic", "kind_of_order_is_decided_in_this_method": false}, "notes_on_the_results": {"notes": ["In the calculated order, spins are parallel out to 3.27 Å, and opposed in all of the Fe–Fe pairs at 4.15 Å and in none at 4.92 Å. The real crystal's pattern can be another.", "It isn't an altermagnet, since a translation takes one spin's atoms to the other's, which makes the two spins' bands the same at every k-point. None of the orders that were searched is one.", "The remaining notes are on the crystal's structure and ground state.", "The magnetic order is undecided, since the lowest states are too close to rank with confidence."]}}